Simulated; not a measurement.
{"formula": "Co3Ru", "space_group": "P6_3/mmc", "property": "relaxed structure and formation energy", "method": {"name": "r²SCAN", "program": "dft", "known_error": "On magnetic metals in our tests, it missed measured formation enthalpies by 0.08 eV per atom and volumes by 2% on average. Its competing phases and elements may have used any of our builds. Put on one zero, their energies agreed within 0.13 meV per atom in nine of ten, but about one magnetic run in fifty ended in another state."}, "notes": ["A learned potential took the relaxation's first steps, and DFT finished it. No distortion of lower symmetry was looked for, except any that an order of spins or orbitals brings, so the crystal may be unstable against one.", "The hull is built from a list of measured and predicted phases of these elements, in the same method. Most of those were relaxed by a learned potential and then loosely by DFT, which in a few left the potential's cell as it was.", "In our tests the cohesive energies of 22 transition metals missed by 0.4 eV per atom on average, and a compound carries its elements' errors in proportion.", "The states at the Fermi level are averaged over about 0.1 eV.", "The formation energy is relative to ferromagnetic fcc Co (lower in r²SCAN than its usual form) and hcp Ru.", "The relaxed crystal is itself among the listed phases, one from the Materials Project.", "r²SCAN puts the magnetic metals Cr, Fe and Co too low in energy beside many of their compounds, so one that has been made can seem unstable, most of all where that element is among its competing phases. In our tests, the formation energies of CoSb, Co₂P, Zr₂Co, HfCo₂, FeGe, FeSi and Cr₃Si lay about 0.1 to 0.2 eV per atom above measured ones, but those of Pt's alloys with Cr or Fe (CrPt₃, FePt, FePt₃ and Fe₃Pt) lay about as far below.", "The calculation leaves out spin–orbit coupling, which is strong on Ru, and can change or remove the moments, and with them the order and any gap.", "r²SCAN can give a metal moments that are too large, or that the real one lacks, and can choose the wrong order."], "values": {"formation_energy_eV_per_atom": 0.173, "energy_above_hull_meV_per_atom": 173, "cohesive_energy_eV_per_atom": 4.95, "band_gap_eV": 0.0, "states_at_fermi_level_per_eV_per_atom": 1.08, "unenhanced_sommerfeld_coefficient_mJ_per_K2_per_mol_of_atoms": 2.54, "density_g_per_cm3": 9.92, "volume_Å3_per_atom": 11.63, "magnetic_order": "ferromagnetic", "kind_of_order_is_decided_in_this_method": true, "net_moment_μB_per_formula_unit": 6.52, "dimensions_of_bonding": 3, "is_polar": false, "nearest_neighbours_Å": {"Co–Co": 2.49, "Co–Ru": 2.54}, "neighbours": {"Co": "8 Co (2 at 2.49, 4 at 2.52 and 2 at 2.60 Å) and 4 Ru (2 at 2.54 and 2 at 2.56 Å) [anticuboctahedron]", "Ru": "12 Co (6 at 2.54 and 6 at 2.56 Å) [anticuboctahedron]"}, "shortest_distances_of_other_pairs_Å": {"Ru–Ru": 3.6}, "lowest_mixture_of_other_formulas": [{"formula": "Co", "share_of_atoms": 0.75}, {"formula": "Ru", "share_of_atoms": 0.25}], "energy_above_that_mixture_meV_per_atom": 173}, "structure": {"cell": {"a": 5.088, "c": 4.15}, "sites": [["Co", "6h", 0.8371, 0.6742, 0.25], ["Ru", "2c", "1/3", "2/3", 0.25]], "relaxed_in": "r²SCAN", "before_relaxation": {"source": "a calculated one from the Materials Project", "space_group": "P6_3/mmc", "cell": {"a": 5.111, "c": 4.078}, "sites": [["Co", "6h", 0.8365, 0.673, 0.25], ["Ru", "2c", "1/3", "2/3", 0.25]]}}, "notes_on_the_results": {"notes": ["Another structure of this formula, one built by analogy with a form of RuIr₃, in space group I4/mmm, lies 34 meV per atom below the crystal. That structure has a formation energy of 0.139 eV per atom and 11.9 Å³ per atom, and is listed with 4 atoms in its primitive cell. On its own mesh of k-points, that structure's gap is zero in r²SCAN."]}, "run_times": {"relaxation_and_ground_state": ["The learned potential PET-OMat, first guess at the structure, which DFT may not use (8 atoms): 10 s on 4 vCPUs (AMD EPYC).", "r²SCAN single point, 10 runs (8 atoms): from 6 s (640 k-points, light settings) to 26 s (640 k-points, spin-polarised, light settings) on 4 vCPUs (AMD EPYC), summing to 2.3 min.", "r²SCAN single point, 6 runs (16 atoms, spin-polarised): from 9 s (320 k-points, light settings) to 39 s (384 k-points, light settings) on 16 vCPUs (AMD EPYC), summing to 1.7 min.", "r²SCAN relaxation, 4 runs (spin-polarised): from 13 s (8 atoms, 576 k-points, 8 steps) to 28 s (8 atoms, 576 k-points, 7 steps) on 16 vCPUs (AMD EPYC), summing to 77 s.", "r²SCAN single point with band energies (8 atoms, 1,200 k-points, bands at 209 k-points, spin-polarised): 16 s on 16 vCPUs (AMD EPYC).", "Together these used 61 vCPU-minutes."]}}